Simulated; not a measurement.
{"formula": "CaPtAs", "space_group": "I4_1md", "property": "electric field gradients and quadrupole couplings", "method": {"name": "r²SCAN", "program": "dft", "known_error": "In our tests on 74 crystals, 83 quadrupole couplings of various elements lay typically 10% from the measured ones, and within 25% four times in five, though small ones can be far off."}, "notes": ["The gradients are for atoms at rest. Vzz is the tensor's principal value of largest size. A coupling is the size of eQVzz/h, for the isotope's tabulated quadrupole moment Q (Stone, IAEA, INDC(NDS)-0833, 2021). A site's number counts its element's sites in the structure's order.", "Spin–orbit coupling is left out, which can move the gradients at and beside Pt. In our tests it moved some heavy elements' by next to nothing, and Bi's in Bi₂Se₃ by over half."], "caution": "Some of these results are doubtful; see the notes after them.", "values": {"sites": {"Ca1": {"Vzz_1e21_V_per_m2": -0.54, "asymmetry": 0.72, "isotope": "43Ca", "quadrupole_coupling_size_MHz": 0.533, "highest_NQR_line_MHz": 0.108}, "Ca2": {"Vzz_1e21_V_per_m2": -0.16, "asymmetry": 0.88, "isotope": "43Ca", "quadrupole_coupling_size_MHz": 0.156, "highest_NQR_line_MHz": 0.031}, "Ca3": {"Vzz_1e21_V_per_m2": -0.45, "asymmetry": 0.3, "isotope": "43Ca", "quadrupole_coupling_size_MHz": 0.442, "highest_NQR_line_MHz": 0.094}, "Pt1": {"Vzz_1e21_V_per_m2": null}, "Pt2": {"Vzz_1e21_V_per_m2": null}, "Pt3": {"Vzz_1e21_V_per_m2": null}, "As1": {"Vzz_1e21_V_per_m2": -6.51, "asymmetry": 0.06, "Vzz_axis": "at right angles to c", "isotope": "75As", "quadrupole_coupling_size_MHz": 48.9, "highest_NQR_line_MHz": 24.5}, "As2": {"Vzz_1e21_V_per_m2": -1.84, "asymmetry": 0.57, "Vzz_axis": "at right angles to c", "isotope": "75As", "quadrupole_coupling_size_MHz": 13.9, "highest_NQR_line_MHz": 7.31}, "As3": {"Vzz_1e21_V_per_m2": -5.1, "asymmetry": 0.31, "Vzz_axis": "at right angles to c", "isotope": "75As", "quadrupole_coupling_size_MHz": 38.3, "highest_NQR_line_MHz": 19.5}}}, "structure": {"cell": {"a": 4.193, "c": 43.923}, "sites": [["Ca", "4a", 0, 0, 0], ["Ca", "4a", 0, 0, 0.1663], ["Ca", "4a", 0, 0, 0.3328], ["Pt", "4a", 0, 0, 0.5276], ["Pt", "4a", 0, 0, 0.6936], ["Pt", "4a", 0, 0, 0.8613], ["As", "4a", 0, 0, 0.4721], ["As", "4a", 0, 0, 0.6385], ["As", "4a", 0, 0, 0.8057]], "relaxed_in": "r²SCAN", "starting_structure": "a calculated one from the Materials Project"}, "ground_state": {"method": "r²SCAN", "program": "dft", "energy_above_hull_meV_per_atom": 7, "magnetic_order": "none"}, "notes_on_the_results": {"notes": ["In 10²¹ V/m², Vzz comes out as +26.1 (asymmetry 0.03) at Pt1, +29.7 (asymmetry 0.02) at Pt2 and +26.3 (asymmetry 0.22) at Pt3. That isn't given as a value, since it's what is left of large parts that cancel, on which our codes have disagreed.", "At As2, a coarser mesh of k-points changes the gradient by 8%.", "At As3, a coarser mesh of k-points changes the gradient by 8%.", "By Löwdin's projections, As1's p orbital along the axis of Vzz holds 1.43 electrons, and the two across it 1.24 each on average; As2's p orbital along the axis of Vzz holds 1.37 electrons, and the two across it 1.25 each on average; As3's p orbital along the axis of Vzz holds 1.41 electrons, and the two across it 1.25 each on average. These counts move charge from anions to cations, so they compare only between sites with like neighbours, and to about 0.03 electron. In our tests an imbalance of under 0.2 electron followed the gradient poorly.", "At Ca1, Ca2 and Ca3, a coarser mesh of k-points may change the gradient by up to a quarter, or by 0.04 × 10²¹ V/m² where it is small.", "Where the asymmetry is near 1, Vzz's sign and axis say little.", "The remaining notes are on the crystal's structure and ground state.", "The crystal lies 7 meV per atom above another structure of this formula, one from Alexandria in space group I4_1md too but with its atoms arranged differently."]}, "run_times": {"this_property": ["r²SCAN single point with electric field gradients, 2 runs (18 atoms): 19 s (288 k-points) and 30 s (484 k-points) on 16 vCPUs (AMD EPYC).", "r²SCAN single point (18 atoms, 288 k-points): 30 s on 16 vCPUs (AMD EPYC).", "Together these used 21 vCPU-minutes."]}}